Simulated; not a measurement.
{"formula": "Mn2Rh2O7", "space_group": "Fd-3m", "property": "relaxed structure and formation energy", "method": {"name": "r²SCAN+U (U = 1.7 eV on Mn)", "program": "dft", "known_error": "On oxides and halides with a U in our tests, it missed measured formation enthalpies by 0.03 eV per atom and volumes by 1% on average. Its competing phases and elements may have used any of our builds. Put on one zero, their energies agreed within 0.13 meV per atom in nine of ten, but about one magnetic run in fifty ended in another state."}, "notes": ["A learned potential took the relaxation's first steps, and DFT finished it. No distortion of lower symmetry was looked for, except any that an order of spins or orbitals brings, so the crystal may be unstable against one.", "The hull is built from a list of measured and predicted phases of these elements, in the same method. Most of those were relaxed by a learned potential and then loosely by DFT, which in a few left the potential's cell as it was.", "The energies of the metals with a U, and of O₂, F₂ and Cl₂, each have a shift that is fitted to measured formation enthalpies.", "The states at the Fermi level are averaged over about 0.1 eV.", "A label such as O1 counts that element's sites, in the structure's order.", "The formation energy is relative to Mn's fitted energy, fcc Rh and O₂'s fitted energy.", "Our list of phases has no other structure of this formula, so none was compared.", "The calculation leaves out spin–orbit coupling, which is strong on Rh, and can change or remove the moments, and with them the order and any gap.", "r²SCAN+U can choose the wrong magnetic order, or give one to a crystal that really has none."], "caution": "Some of these results are doubtful; see the notes after them.", "values": {"formation_energy_eV_per_atom": -1.34, "energy_above_hull_meV_per_atom": 152, "band_gap_eV": 0.0, "states_at_fermi_level_per_eV_per_atom": 0.46, "unenhanced_sommerfeld_coefficient_mJ_per_K2_per_mol_of_atoms": 1.08, "density_g_per_cm3": 6.12, "volume_Å3_per_atom": 10.55, "magnetic_order": "ferrimagnetic", "kind_of_order_is_decided_in_this_method": true, "net_moment_μB_per_formula_unit": 6.0, "dimensions_of_bonding": 3, "is_polar": false, "nearest_neighbours_Å": {"Rh–O": 1.94, "Mn–O": 2.11}, "neighbours": {"Mn": "8 O (2 at 2.11 and 6 at 2.32 Å) [distorted MnO₈ cube]", "Rh": "6 O at 1.94 Å [RhO₆ octahedron, angles 80 to 100°]", "O1": "4 Mn at 2.11 Å", "O2": "2 Rh at 1.94 Å (126° apart) and 2 Mn at 2.32 Å"}, "shortest_distances_of_other_pairs_Å": {"Mn–Mn": 3.45, "Mn–Rh": 3.45, "Rh–Rh": 3.45}, "lowest_mixture_of_other_formulas": [{"formula": "RhO2", "space_group": "P4_2/mnm", "share_of_atoms": 0.545, "formation_energy_eV_per_atom": -1.055, "structure_is_from": "the Materials Project"}, {"formula": "Mn2O3", "space_group": "Pbca", "share_of_atoms": 0.455, "formation_energy_eV_per_atom": -2.018, "structure_is_from": "the Materials Project"}], "energy_above_that_mixture_meV_per_atom": 152}, "structure": {"origin_choice": 2, "cell": {"a": 9.756}, "sites": [["Mn", "16c", 0, 0, 0], ["Rh", "16d", 0.5, 0.5, 0.5], ["O", "8a", 0.125, 0.125, 0.125], ["O", "48f", 0.4092, 0.125, 0.125]], "relaxed_in": "r²SCAN+U (U = 1.7 eV on Mn)", "before_relaxation": {"source": "a calculated one from the Alexandria database", "space_group": "Fd-3m", "origin_choice": 2, "cell": {"a": 9.917}, "sites": [["Mn", "16c", 0, 0, 0], ["Rh", "16d", 0.5, 0.5, 0.5], ["O", "8a", 0.125, 0.125, 0.125], ["O", "48f", 0.4095, 0.125, 0.125]]}}, "notes_on_the_results": {"notes": ["Through its 8 O, Mn shares edges with 6 Mn and 6 Rh. Through its 6 O, Rh shares edges with 6 Mn, and corners with 6 Rh (Rh–O–Rh 126°).", "Occupations of the d shells' natural orbitals, out of 1 for each spin, with U = 1.7 eV on Mn: Mn, majority 0.99 × 2, 0.97 × 2, 0.80 and minority 0.13, 0.07 × 2, 0.03 × 2.", "The electrons with a U may settle in several states, and this is the lowest that a search found in this cell.", "The crystal comes out as a metal with its U, which suits insulators: a U favours moments, and an order of charges or orbitals that would open a gap can be missed."]}, "run_times": {"relaxation_and_ground_state": ["The learned potential PET-OMat, first guess at the structure, which DFT may not use (22 atoms): 8 s on 4 vCPUs (AMD EPYC).", "r²SCAN+U single point, 8 runs (22 atoms, spin-polarised): from 7 s (3×3×3 k-mesh, light settings) to 21 s (5×5×5 k-mesh, light settings) on 4 vCPUs (AMD EPYC), summing to 1.9 min.", "r²SCAN+U single point, 14 runs (spin-polarised): from 9 s to 42 s (both of those: 22 atoms, 5×5×5 k-mesh, light settings) on 16 vCPUs (AMD EPYC), summing to 4.5 min.", "r²SCAN+U search for the lowest filling of the orbitals, 2 runs (22 atoms, 16 k-points, spin-polarised, light settings): 13 to 17 s each on 4 vCPUs (AMD EPYC).", "r²SCAN+U single point (22 atoms, 4×4×4 k-mesh, spin-polarised): 25 s on 4 vCPUs (AMD EPYC).", "r²SCAN+U single point, 3 runs (spin-polarised, light settings): from 20 s (22 atoms, 5×5×5 k-mesh) to 4.2 min (44 atoms, 64 k-points) on 16 vCPUs (AMD EPYC), summing to 6.4 min.", "r²SCAN+U relaxation, 3 runs (spin-polarised, 6 steps): from 15 s (22 atoms, 6×6×6 k-mesh) to 58 s (44 atoms, 96 k-points) on 16 vCPUs (AMD EPYC), summing to 1.9 min.", "r²SCAN+U single point with band energies, 2 runs (22 atoms, 7×7×7 k-mesh, spin-polarised): 10 s (bands at 6 k-points) and 15 s (bands at 45 k-points) on 16 vCPUs (AMD EPYC).", "Together these used 3.7 vCPU-hours."]}}